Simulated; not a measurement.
{"series": "Capture at the levels of Pb_Hf in monoclinic HfO₂", "what_changes": "the charge", "about": "These values are gathered from the members' own records, and the series may have further members that aren't given here. A pair of members is compared in the methods that have both. The methods disagree on it if two put it in opposite orders, each by more than any stated margin, and it's otherwise too close to tell if one is within that margin. Signs are counted likewise. A percentage is null where the mean size is within the margin. Agreement between methods doesn't show that they're right.", "quantities": [{"quantity": "the level above the valence band, in eV", "methods_and_checks": ["DFT, in supercells of 120 to 224 sites, with the screened hybrid HSE06, r²SCAN with 1/ε∞ of exact exchange (DD-r²SCAN), the middle-range hybrid HISS and plain r²SCAN. Each has its own band edges and its own curves, along the line between the two charges' minima. A small v is a vacancy. HSE06's levels passed their lab check, missing 55 measured ones, mostly in Si, Ge and GaN, by 0.13 eV on average (10% of the gap), while HISS's and r²SCAN's failed it. HSE06's differences within a host missed by 0.14 eV, nearly their own mean size, its only three in oxides were about 0.4 eV too shallow, and no gate oxide or silicon nitride was checked."], "members": [{"member": "(+1/0)", "note": "Its own record has further notes.", "HSE06": 0.2, "DD-r²SCAN": 0.67, "HISS": 0.7}, {"member": "(0/-1)", "note": "-1 is never the stable charge.", "HSE06": 3.36, "DD-r²SCAN": 3.81, "HISS": 4.03, "r²SCAN": 2.56}, {"member": "(-1/-2)", "note": "-1 is never the stable charge.", "HSE06": 3.08, "DD-r²SCAN": 3.53, "HISS": 3.68, "r²SCAN": 2.37}], "agreement": {"margin": 0.03, "all methods": {"on_each_member's_sign": {"agree": 3, "disagree": 0}, "on_each_pair's_order": {"agree": 3, "disagree": 0}}, "DD-r²SCAN against HSE06": {"on_each_member's_sign": {"agree": 3, "disagree": 0}, "on_each_pair's_order": {"agree": 3, "disagree": 0}, "mean_difference": 0.457, "mean_absolute_difference_as_percent_of_the_mean_size": 20.6, "mean_absolute_difference_in_changes_between_members_as_percent_of_their_mean_size": 0.6}, "HISS against HSE06": {"on_each_member's_sign": {"agree": 3, "disagree": 0}, "on_each_pair's_order": {"agree": 3, "disagree": 0}, "mean_difference": 0.59, "mean_absolute_difference_as_percent_of_the_mean_size": 26.7, "mean_absolute_difference_in_changes_between_members_as_percent_of_their_mean_size": 5.4}, "r²SCAN against HSE06": {"on_each_member's_sign": {"disagree": 0}, "on_each_pair's_order": {"disagree": 0}, "mean_difference": -0.755, "mean_absolute_difference_as_percent_of_the_mean_size": 23.4, "mean_absolute_difference_in_changes_between_members_as_percent_of_their_mean_size": 32.1}}}, {"quantity": "the mean of the two charges' relaxation energies, in eV", "methods_and_checks": ["DFT, in supercells of 120 to 224 sites, with the screened hybrid HSE06, r²SCAN with 1/ε∞ of exact exchange (DD-r²SCAN), the middle-range hybrid HISS and plain r²SCAN. Each has its own band edges and its own curves, along the line between the two charges' minima. A small v is a vacancy. These missed their lab check: 20 in HSE06, mostly in GaN, were too large by 0.17 eV on average (53% of their mean), as an offset and not a factor, though changes within a host were good to 28%."], "members": [{"member": "(+1/0)", "note": "Its own record has further notes. HSE06's, DD-r²SCAN's and HISS's rest on an extended curve.", "HSE06": 1.07, "DD-r²SCAN": 1.23, "HISS": 1.35}, {"member": "(0/-1)", "note": "-1 is never the stable charge.", "HSE06": 1.17, "DD-r²SCAN": 1.23, "r²SCAN": 1.06}, {"member": "(-1/-2)", "note": "-1 is never the stable charge.", "HSE06": 1.04, "DD-r²SCAN": 1.08, "HISS": 1.16, "r²SCAN": 0.94}]}, {"quantity": "the classical barrier to capturing an electron, in eV, where the level is in the gap and the curves give one under 2.5", "methods_and_checks": ["DFT, in supercells of 120 to 224 sites, with the screened hybrid HSE06, r²SCAN with 1/ε∞ of exact exchange (DD-r²SCAN), the middle-range hybrid HISS and plain r²SCAN. Each has its own band edges and its own curves, along the line between the two charges' minima. A small v is a vacancy. These missed their lab check: half of 16 in HSE06 were 0.12 to 2.3 eV where the measured activation energy is under 0.09, so a high one doesn't show that the real capture is slow."], "members": [{"member": "(+1/0)", "note": "Its own record has further notes. HSE06's is over 2.5."}, {"member": "(0/-1)", "note": "-1 is never the stable charge. HSE06's and HISS's rest on an extended curve."}, {"member": "(-1/-2)", "note": "-1 is never the stable charge."}]}, {"quantity": "the classical barrier to capturing a hole, in eV, where the level is in the gap and the curves give one under 2.5", "methods_and_checks": ["DFT, in supercells of 120 to 224 sites, with the screened hybrid HSE06, r²SCAN with 1/ε∞ of exact exchange (DD-r²SCAN), the middle-range hybrid HISS and plain r²SCAN. Each has its own band edges and its own curves, along the line between the two charges' minima. A small v is a vacancy. These missed their lab check: half of 16 in HSE06 were 0.12 to 2.3 eV where the measured activation energy is under 0.09, so a high one doesn't show that the real capture is slow."], "members": [{"member": "(+1/0)", "note": "Its own record has further notes. HSE06's, DD-r²SCAN's and HISS's rest on an extended curve.", "DD-r²SCAN": 0.05, "HISS": 0.08}, {"member": "(0/-1)", "note": "-1 is never the stable charge."}, {"member": "(-1/-2)", "note": "-1 is never the stable charge."}]}]}